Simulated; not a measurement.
{"formula": "RbAgCoCl4", "space_group": "P2_1/m", "property": "electric field gradients and quadrupole couplings", "method": {"name": "r²SCAN+U+rVV10 (U = 2.3 eV on Co)", "program": "dft", "known_error": "In our tests on 74 crystals, none a known magnet or with a U, 83 quadrupole couplings lay typically 10% from the measured ones, but small ones can be far off, and in four salts with nearly degenerate d orbitals Fe's Mössbauer splittings were mostly 1.6 to 3 times too large."}, "notes": ["The gradients are for atoms at rest. Vzz is the tensor's principal value of largest size. A coupling is the size of eQVzz/h, for the isotope's tabulated quadrupole moment Q (Stone, IAEA, INDC(NDS)-0833, 2021). A site's number counts its element's sites in the structure's order.", "The gradients are those of the magnetic state, whose order, uneven filling of the orbitals or slight distortion can give a site a gradient or an asymmetry that the structure's symmetry forbids. Where it makes a site's atoms differ, the largest is given. An NQR line leaves out the hyperfine field of that order, which would split it.", "The remaining notes are on the crystal's structure and ground state.", "In our tests on five chlorides and bromides, the gap in r²SCAN with a U was up to 1.5 eV too narrow.", "r²SCAN+U+rVV10 can choose the wrong magnetic order, or give one to a crystal that really has none."], "caution": "The crystal's structure or ground state is in some doubt; see the notes after the results.", "values": {"sites": {"Rb": {"Vzz_1e21_V_per_m2": -1.83, "asymmetry": 0.15, "isotope": "87Rb", "quadrupole_coupling_size_MHz": 5.9, "highest_NQR_line_MHz": 2.96}, "Ag": {"Vzz_1e21_V_per_m2": -4.91, "asymmetry": 0.76}, "Co": {"Vzz_1e21_V_per_m2": 0.68, "asymmetry": 0.09, "isotope": "59Co", "quadrupole_coupling_size_MHz": 6.91, "highest_NQR_line_MHz": 1.48}, "Cl1": {"Vzz_1e21_V_per_m2": 8.43, "asymmetry": 0.02, "Vzz_axis": "towards a neighbouring Co", "isotope": "35Cl", "quadrupole_coupling_size_MHz": 16.7, "highest_NQR_line_MHz": 8.33}, "Cl2": {"Vzz_1e21_V_per_m2": -8.8, "asymmetry": 0.65, "Vzz_axis": "along b", "isotope": "35Cl", "quadrupole_coupling_size_MHz": 17.4, "highest_NQR_line_MHz": 9.29}, "Cl3": {"Vzz_1e21_V_per_m2": 4.96, "asymmetry": 0.5, "Vzz_axis": "towards a neighbouring Co", "isotope": "35Cl", "quadrupole_coupling_size_MHz": 9.81, "highest_NQR_line_MHz": 5.11}}}, "structure": {"cell": {"a": 6.139, "b": 6.967, "c": 8.864, "beta": 107.78}, "sites": [["Rb", "2e", 0.241, 0.25, 0.4308], ["Ag", "2e", 0.32, 0.25, 0.9691], ["Co", "2e", 0.704, 0.25, 0.8196], ["Cl", "2e", 0.8488, 0.25, 0.6138], ["Cl", "2e", 0.9654, 0.25, 0.0616], ["Cl", "4f", 0.4526, -0.0014, 0.7817]], "relaxed_in": "r²SCAN+U+rVV10 (U = 2.3 eV on Co)", "starting_structure": "a calculated one from the Alexandria database"}, "ground_state": {"method": "r²SCAN+U+rVV10", "program": "dft", "energy_above_hull_meV_per_atom": 39, "magnetic_order": "antiferromagnetic"}, "notes_on_the_results": {"notes": ["By Löwdin's projections, Cl1's p orbital along the axis of Vzz holds 1.80 electrons, and the two across it 1.94 each on average; Cl2's p orbital along the axis of Vzz holds 1.97 electrons, and the two across it 1.84 each on average; Cl3's p orbital along the axis of Vzz holds 1.81 electrons, and the two across it 1.90 each on average. These counts move charge from anions to cations, so they compare only between sites with like neighbours, and to about 0.03 electron. In our tests an imbalance of under 0.2 electron followed the gradient poorly.", "The remaining notes are on the crystal's structure and ground state.", "The electrons with a U may settle in several states, and this is the lowest that a search found in this cell."]}, "run_times": {"this_property": ["r²SCAN+U+rVV10 single point with electric field gradients (14 atoms, 120 k-points, spin-polarised): 75 s on 16 vCPUs (Intel Xeon).", "r²SCAN+U+rVV10 single point (14 atoms, 120 k-points, spin-polarised): 88 s on 16 vCPUs (Intel Xeon).", "Together these used 43 vCPU-minutes."]}}